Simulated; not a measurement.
{"formula": "ZrFeP", "space_group": "P-62m", "property": "relaxed structure and formation energy", "method": {"name": "r²SCAN", "program": "dft", "known_error": "On magnetic metals in our tests, it missed measured formation enthalpies by 0.08 eV per atom and volumes by 2% on average. Its competing phases and elements may have used any of our builds. Put on one zero, their energies agreed within 0.13 meV per atom in nine of ten, but about one magnetic run in fifty ended in another state."}, "notes": ["A learned potential took the relaxation's first steps, and DFT finished it. No distortion of lower symmetry was looked for, except any that an order of spins or orbitals brings, so the crystal may be unstable against one.", "The hull is built from a list of measured and predicted phases of these elements, in the same method. Most of those were relaxed by a learned potential and then loosely by DFT, which in a few left the potential's cell as it was.", "In our tests the cohesive energies of 22 transition metals missed by 0.4 eV per atom on average, and a compound carries its elements' errors in proportion.", "The states at the Fermi level are averaged over about 0.1 eV.", "A label such as P1 counts that element's sites, in the structure's order.", "The formation energy is relative to ω-Zr (lower in r²SCAN than its usual form), ferromagnetic bcc Fe and black P (measured enthalpies usually start from red P or else from white P, which lies higher).", "r²SCAN puts the magnetic metals Cr, Fe and Co too low in energy beside many of their compounds, so one that has been made can seem unstable, most of all where that element is among its competing phases. In our tests, the formation energies of CoSb, Co₂P, Zr₂Co, HfCo₂, FeGe, FeSi and Cr₃Si lay about 0.1 to 0.2 eV per atom above measured ones, but those of Pt's alloys with Cr or Fe (CrPt₃, FePt, FePt₃ and Fe₃Pt) lay about as far below.", "r²SCAN can give a metal moments that are too large, or that the real one lacks, and can choose the wrong order."], "caution": "Some of these results are doubtful; see the notes after them.", "structure": {"cell": {"a": 6.508, "c": 3.556}, "sites": [["Zr", "3f", 0.4063, 0, 0], ["Fe", "3g", 0.7514, 0, 0.5], ["P", "1a", 0, 0, 0], ["P", "2d", "1/3", "2/3", 0.5]], "relaxed_in": "r²SCAN", "before_relaxation": {"source": "a calculated one from the Open Quantum Materials Database", "space_group": "P-62m", "cell": {"a": 6.406, "c": 3.601}, "sites": [["Zr", "3f", 0.4096, 0, 0], ["Fe", "3g", 0.7565, 0, 0.5], ["P", "1a", 0, 0, 0], ["P", "2d", "1/3", "2/3", 0.5]]}}, "values": {"formation_energy_eV_per_atom": -1.017, "energy_above_hull_meV_per_atom": 22, "cohesive_energy_eV_per_atom": 5.6, "band_gap_eV": 0.0, "states_at_fermi_level_per_eV_per_atom": 0.33, "unenhanced_sommerfeld_coefficient_mJ_per_K2_per_mol_of_atoms": 0.79, "density_g_per_cm3": 6.8, "volume_Å3_per_atom": 14.49, "magnetic_order": "antiferromagnetic", "kind_of_order_is_decided_in_this_method": true, "net_moment_μB_per_formula_unit": 0.0, "dimensions_of_bonding": 3, "is_polar": false, "nearest_neighbours_Å": {"Fe–P": 2.4, "Zr–P": 2.64}, "neighbours": {"Zr": "5 P (1 at 2.64 and 4 at 2.66 Å), 6 Fe (2 at 2.86 and 4 at 2.91 Å) and 4 Zr at 3.42 Å", "Fe": "4 P (2 at 2.40 and 2 at 2.49 Å), 2 Fe at 2.80 Å and 6 Zr (2 at 2.86 and 4 at 2.91 Å) [FeP₄ tetrahedron, angles 95 to 116°]", "P1": "6 Fe at 2.40 Å and 3 Zr at 2.64 Å [PFe₆Zr₃ tricapped trigonal prism]", "P2": "3 Fe at 2.49 Å and 6 Zr at 2.66 Å"}, "lowest_mixture_of_other_formulas": [{"formula": "ZrP", "space_group": "P6_3/mmc", "share_of_atoms": 0.667, "formation_energy_eV_per_atom": -1.557, "structure_is_from": "the Materials Project"}, {"formula": "Fe", "share_of_atoms": 0.333}], "energy_above_that_mixture_meV_per_atom": 22}, "notes_on_the_results": {"notes": ["Through its 5 P, Zr shares edges with 6 Zr and 6 Fe, and corners with 10 Zr (Zr–P–Zr 120 to 136°) and 6 Fe. Through its 4 P, Fe shares edges with 6 Zr and 2 Fe, and corners with 6 Zr and 10 Fe (Fe–P–Fe 95 to 141°).", "Another structure of this formula, one from the Materials Project in space group Pnma, lies 1 meV per atom above the crystal, which counts as a tie, and has nearly the same volume.", "A non-collinear magnetic order, of which none was calculated, is likely to be lower.", "In its magnetic order, a distortion strains the crystal by up to 0.3% and shifts atoms by up to 0.02 Å, which is averaged out in the structure that is given."]}, "run_times": {"relaxation_and_ground_state": ["The learned potential PET-OMat, first guess at the structure, which DFT may not use (9 atoms): 14 s on 4 vCPUs (AMD EPYC).", "r²SCAN single point, 10 runs: from 18 s (9 atoms, 360 k-points, light settings) to 69 s (9 atoms, 896 k-points, spin-polarised) on 4 vCPUs (Intel Xeon), summing to 7.1 min.", "r²SCAN single point, 10 runs (18 atoms, spin-polarised): from 10 s (180 k-points, light settings) to 46 s (360 k-points) on 16 vCPUs, summing to 3.6 min.", "r²SCAN relaxation, 3 runs (spin-polarised, 6 steps): from 19 s (9 atoms, 360 k-points) to 41 s (18 atoms, 162 k-points) on 16 vCPUs, summing to 90 s.", "r²SCAN single point with band energies (18 atoms, 360 k-points, bands at 167 k-points, spin-polarised): 41 s on 16 vCPUs (AMD EPYC).", "Together these used 2.0 vCPU-hours."]}}